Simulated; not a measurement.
{"formula": "CeCuSi", "space_group": "P6_3/mmc", "property": "electric field gradients and quadrupole couplings", "method": {"name": "r²SCAN", "program": "dft", "known_error": "In our tests on 74 crystals, none a known magnet or with a U, 83 quadrupole couplings lay typically 10% from the measured ones, but small ones can be far off, and in four salts with nearly degenerate d orbitals Fe's Mössbauer splittings were mostly 1.6 to 3 times too large."}, "notes": ["The gradients are for atoms at rest. Vzz is the tensor's principal value of largest size. A coupling is the size of eQVzz/h, for the isotope's tabulated quadrupole moment Q (Stone, IAEA, INDC(NDS)-0833, 2021).", "Spin–orbit coupling is left out, which can move the gradients at and beside Ce. In our tests it moved some heavy elements' by next to nothing, and Bi's in Bi₂Se₃ by over half.", "The gradients are those of the magnetic state, whose order, uneven filling of the orbitals or slight distortion can give a site a gradient or an asymmetry that the structure's symmetry forbids. Where it makes a site's atoms differ, the largest is given. An NQR line leaves out the hyperfine field of that order, which would split it.", "The remaining notes are on the crystal's structure and ground state.", "r²SCAN leaves the 4f electron of trivalent Ce at the Fermi level, which can make an insulator a metal. A partly filled 4f shell has several states in r²SCAN, and a calculation can end in one that is up to 0.1 eV per atom above the lowest.", "r²SCAN can give a metal moments that are too large, or that the real one lacks, and can choose the wrong order."], "caution": "Some of these results are doubtful; see the notes after them.", "values": {"sites": {"Ce": {"Vzz_1e21_V_per_m2": null}, "Cu": {"Vzz_1e21_V_per_m2": 8.05, "asymmetry": 0.0, "Vzz_axis": "along c", "isotope": "63Cu", "quadrupole_coupling_size_MHz": 42.8, "highest_NQR_line_MHz": 21.4}, "Si": {"Vzz_1e21_V_per_m2": -0.65, "asymmetry": 0.0}}}, "structure": {"cell": {"a": 4.167, "c": 8.175}, "sites": [["Ce", "2a", 0, 0, 0], ["Cu", "2c", "1/3", "2/3", 0.25], ["Si", "2d", "1/3", "2/3", 0.75]], "relaxed_in": "r²SCAN", "starting_structure": "a measured one from the Crystallography Open Database"}, "ground_state": {"method": "r²SCAN", "program": "dft", "energy_above_hull_meV_per_atom": 0, "magnetic_order": "ferromagnetic", "kind_of_order_is_decided_in_this_method": false}, "notes_on_the_results": {"notes": ["In 10²¹ V/m², Vzz comes out as −2.49 (asymmetry 0.00) at Ce. That isn't given as a value, since the f shell may be partly filled, and this calculation can't be relied on for which of its orbitals are filled.", "By Löwdin's projections, Cu's d orbitals hold 9.67 electrons, and dxy + dx²−y² − (dxz + dyz)/2 − dz² is −0.04, with z along the axis of Vzz. These counts move charge from anions to cations, so they compare only between sites with like neighbours, and to about 0.03 electron. A positive imbalance makes Vzz more positive, but uneven p orbitals, which aren't counted, often outweigh it.", "At Si, a coarser mesh of k-points may change the gradient by up to a quarter, or by 0.04 × 10²¹ V/m² where it is small.", "The remaining notes are on the crystal's structure and ground state.", "Learned potentials relaxed some other structures of this formula and put them higher, and DFT didn't calculate them, so one may still be lower.", "The magnetic order is undecided, since the lowest states are too close to rank with confidence."]}, "run_times": {"this_property": ["r²SCAN single point with electric field gradients (6 atoms, 4,000 k-points, spin-polarised): 1.7 min on 16 vCPUs (AMD EPYC).", "r²SCAN single point with electric field gradients (6 atoms, 1,800 k-points, spin-polarised): 2.4 min on 4 vCPUs (AMD EPYC).", "r²SCAN single point (6 atoms, 864 k-points, spin-polarised): 1.7 min on 4 vCPUs (AMD EPYC).", "Together these used 44 vCPU-minutes."]}}